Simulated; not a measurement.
{"formula": "Cs3InSe3", "space_group": "C2/m", "property": "refractive index and optical absorption", "method": {"name": "r²SCAN+rVV10 by independent particles, moved to HSE06's gap, without excitons, local fields, phonons or spin–orbit coupling", "program": "dft", "known_error": "In our tests on 54 crystals with direct gaps over 1.2 eV, it missed the refractive index measured below the gap by 3% on average, while Abbe numbers were about a quarter too high, and absorption near the edge was often only half the measured."}, "notes": ["The onsets share the error of HSE06's gap. In our tests on 150 semiconductors to which it gave 1 to 4 eV, HSE06 missed the measured gap by 0.3 eV on average, and was up to about 1 eV too narrow in ionic ones.", "The remaining notes are on the crystal's structure and ground state.", "The gap in r²SCAN+rVV10 is typically 20 to 30% too narrow, by our tests."], "structure": {"cell": {"a": 9.621, "b": 14.091, "c": 8.624, "beta": 103.2}, "sites": [["Cs", "4g", 0, 0.1714, 0], ["Cs", "4h", 0, 0.2542, 0.5], ["Cs", "4i", 0.3883, 0, 0.1482], ["In", "4i", 0.1686, 0, 0.6541], ["Se", "4i", 0.107, 0, 0.338], ["Se", "8j", 0.2057, 0.3508, 0.2173]], "relaxed_in": "r²SCAN+rVV10", "starting_structure": "a calculated one, made by putting other elements into a structure from the Materials Project or the Crystallography Open Database and relaxing it with the learned potential PET-OMat"}, "values": {"refractive_index_at_long_wavelengths": 2.02, "electronic_permittivity": 4.1, "refractive_index_at_589_nm": 2.13, "refractive_index_at_589_nm_by_polarisation": {"at 36° from c": 2.06, "along b": 2.15, "at 49° from a": 2.18}, "birefringence_at_long_wavelengths": 0.091, "birefringence_at_589_nm": 0.116, "abbe_number": 12, "onset_of_direct_absorption_at_1_per_μm_eV": 3.17, "onset_above_band_gap_eV": 0.17, "onset_of_direct_absorption_at_10_per_μm_eV": 3.7, "direct_absorption_at_589_nm_per_μm": 0, "efficiency_of_an_ideal_solar_cell_0.5_μm_thick_by_direct_absorption_percent": 2.9}, "ground_state": {"method": "r²SCAN+rVV10", "program": "dft", "energy_above_hull_meV_per_atom": 0, "magnetic_order": "none"}, "notes_on_the_results": {"notes": ["Every transition is moved up by 0.54 eV, which makes the least direct gap 3.00 eV, as in HSE06. That is also its band gap.", "The transition across r²SCAN+rVV10's least direct gap, at Γ, is forbidden or nearly so: its Kane energy 2|p|²/m is under 0.01 eV. The first transition at that point whose mean Kane energy is 1 eV or more lies 0.15 eV higher.", "Some polarisation reaches 1 per μm at 3.13 eV, and at 3.29 eV all of them do, a spread of 0.16 eV. The first polarisation lies at 35° from a and the last at 26° from c, 85° apart.", "Up to 10 eV, the mean ε₂, smoothed by 0.1 eV, has peaks of 3.3 at 4.1 eV and 7.1 at 5.9 eV.", "Sunlight (AM1.5G) offers 1.9 mA/cm² above the band gap of 3.00 eV, of which a film 500 nm thick on a mirror, with no reflection at its front, absorbs 1.2. With only the radiative loss of a perfect absorber with that gap, a film's efficiency would be 2.9%."]}, "run_times": {"this_property": ["HSE06 single point with band energies (14 atoms, 3×3×3 k-mesh, bands at 5 k-points): 20 s on 32 vCPUs (AMD EPYC).", "r²SCAN+rVV10 single point with independent-particle optics (14 atoms, 30 k-points, 183 bands, k·p interpolation between the k-points): 2.1 min on 4 vCPUs (Intel Xeon).", "r²SCAN+rVV10 single point with independent-particle optics (14 atoms, 30 k-points, 1 k-point for the optics, 31 empty bands): 60 s on 4 vCPUs (Intel Xeon).", "Together these used 23 vCPU-minutes."]}}